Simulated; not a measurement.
{"material": "amorphous Y₆₆Ti₂₃Si₁₁ oxide", "family": "amorphous high-κ oxides", "design": {"base": "Y", "second": "Ti", "second_percent": 23, "third": "Si", "third_percent": 11, "fourth": null, "fourth_percent": 0, "nitrogen": 0}, "nominal_atomic_percent": {"O": 62.55, "Si": 4.12, "Ti": 8.61, "Y": 24.72}, "method": "One cell of this glass, which learned potentials quenched from the melt and DFT then relaxed. One cell's values scatter about the glass's. Springs kept the hot anions from pairing. So fast a quench leaves more disorder than a real glass has, and the composition may really crystallise or unmix. VASP then calculated the cells in r²SCAN+rVV10 at one k-point, without spin. A cell counts as relaxed if no force is over 0.15 eV/Å. A learned potential proposes how the ions follow a strain or a field, and directions in which it slides are pinned. That can leave one cell's modulus a fifth too high. The moduli are Voigt's averages, an upper bound. Neighbours are counted within 1.32 times the cation's usual distance to its three nearest anions, and their means are over the cations. The mean bond length averages each kind of bond's median. The formation energy is from the elements' crystals and molecules, whose runs had their own cutoff and k-meshes, with no correction. The electrons' responses are plain r²SCAN's. The spectrum is of independent electrons on a finer mesh, with the empty bands raised by HSE06's shift. Tauc's line is fitted where α is 30,000 to 200,000 per cm, and no gap is given where it ends well below the cells' lowest transitions. The index is at 633 nm, from ε∞ in a finite field, with that spectrum's dispersion.", "check_against_measurements": {"summary": "Against measurements on dense films and bulk glasses of oxides and oxynitrides, this method's mean error, and its root-mean-square error in a change, were: density 1% low and 5% (45 cases); Young's modulus 18% low and 21% (29 cases); index 1% high and 3% (34 cases); dielectric constant κ 3% low and 37% (76 cases); Tauc gap 13% low and 23% (31 cases, and 1 with no value). Over amorphous materials of all sorts, they were 1% high and 2% for 50 bond lengths, and 1% high and 13% for 53 coordination numbers. No formation energy or thermal conductivity was compared.", "properties": {"density": {"bar": "met", "least_change_taken_as_resolved": "12%"}, "Young's modulus": {"bar": "missed, with an error in a change of 21% (23% among films), against a bar of 11% and 64% for predicting no change", "least_change_taken_as_resolved": "26%"}, "refractive index": {"bar": "missed, with an error in a change of 4.1% among films, against a bar of 3.5% and 19% for predicting no change", "least_change_taken_as_resolved": "7%"}, "dielectric constant κ": {"bar": "missed, with an error in a change of 37% (45% among films), against a bar of 15% and 90% for predicting no change", "least_change_taken_as_resolved": "57%"}, "Tauc gap": {"bar": "missed, with an error in a change of 23%, against a bar of 9% and 39% for predicting no change", "least_change_taken_as_resolved": "26%"}, "mean bond length": {"bar": "missed, with an error in a change of 2.7% among films, against a bar of 2% and 22% for predicting no change", "least_change_taken_as_resolved": "4%"}, "mean coordination number": {"bar": "missed, with an error in a change of 13% (15% among films), against a bar of 10% and 69% for predicting no change", "least_change_taken_as_resolved": "17%"}}}, "atoms_in_the_cell": {"O": 60, "Si": 4, "Ti": 8, "Y": 24}, "density_g_per_cm3": 4.695, "youngs_modulus_gpa": 104.309, "mean_coordination": 6.056, "mean_bond_length_angstrom": 2.186, "formation_energy_ev_per_atom": -3.665, "bulk_modulus_gpa": 108.122, "shear_modulus_gpa": 38.944, "failures": [], "structure_from_the_learned_potential": {"cubic_cell_side_angstrom": 10.845, "positions_angstrom": {"O": [[4.126, 7.743, 8.152], [1.949, 6.665, 6.545], [4.388, 1.127, 0.848], [0.413, 3.29, 9.1], [9.47, 0.485, 2.989], [5.323, 5.175, 7.41], [4.084, 5.317, 4.478], [9.6, 2.503, 6.281], [10.165, 6.725, 1.55], [1.316, 5.788, 3.076], [0.492, 2.756, 0.984], [4.406, 1.209, 4.683], [7.93, 9.326, 6.039], [5.645, 10.642, 7.005], [2.82, 4.839, 8.988], [0.892, 8.328, 3.821], [7.579, 3.808, 5.866], [7.277, 5.003, 0.394], [6.611, 7.006, 9.611], [10.694, 8.141, 6.79], [8.775, 8.823, 8.734], [2.023, 3.06, 3.972], [4.657, 9.105, 2.939], [10.156, 10.438, 5.478], [2.934, 9.513, 9.683], [9.575, 5.242, 6.837], [3.283, 3.751, 1.418], [2.503, 1.273, 8.636], [4.904, 5.925, 0.56], [1.198, 7.161, 9.392], [7.33, 9.068, 3.675], [1.783, 0.587, 0.075], [7.049, 2.035, 0.54], [5.525, 8.145, 5.642], [5.428, 2.565, 7.118], [1.528, 1.553, 5.996], [0.771, 9.03, 1.063], [6.989, 7.324, 1.478], [6.853, 10.836, 9.537], [0.686, 10.307, 8.606], [2.822, 9.849, 6.119], [8.982, 3.658, 2.012], [7.416, 6.998, 6.895], [4.568, 3.053, 9.643], [9.051, 7.18, 4.367], [0.87, 4.231, 6.072], [9.68, 1.188, 10.23], [2.135, 0.203, 2.734], [6.713, 0.002, 2.014], [9.693, 4.535, 4.341], [8.016, 3.231, 8.735], [6.743, 5.922, 4.203], [7.457, 0.836, 4.75], [9.603, 5.642, 9.576], [9.152, 9.663, 0.313], [3.278, 3.365, 6.423], [5.747, 3.126, 2.925], [9.074, 0.313, 7.819], [2.696, 7.403, 1.356], [5.349, 9.411, 0.434]], "Si": [[9.218, 4.006, 5.819], [1.994, 10.799, 9.459], [1.89, 3.115, 5.593], [6.456, 6.403, 0.234]], "Ti": [[7.357, 7.387, 5.133], [9.425, 9.397, 7.034], [0.887, 7.549, 2.181], [8.659, 10.572, 9.669], [8.656, 10.376, 4.363], [6.202, 9.006, 2.059], [4.312, 3.84, 8.032], [6.004, 0.451, 0.351]], "Y": [[0.172, 6.504, 5.175], [6.207, 8.685, 7.93], [5.491, 3.584, 0.645], [7.461, 1.792, 7.185], [1.905, 8.545, 7.66], [3.324, 6.846, 9.951], [8.378, 5.781, 2.696], [2.218, 2.871, 10.411], [3.461, 5.649, 2.505], [3.109, 9.721, 1.198], [9.304, 3.413, 10.526], [10.718, 0.271, 1.155], [5.562, 3.857, 5.06], [1.365, 10.386, 4.65], [7.77, 5.371, 8.266], [4.081, 6.64, 6.193], [0.638, 5.281, 8.196], [7.69, 1.989, 2.682], [3.58, 1.907, 2.841], [5.594, 10.157, 4.853], [3.809, 0.979, 6.806], [0.062, 1.592, 7.759], [10.079, 7.695, 10.353], [0.311, 3.844, 2.77]]}}, "structure_relaxed_by_dft": {"cubic_cell_side_angstrom": 10.827, "positions_angstrom": {"O": [[4.113, 7.723, 8.122], [1.978, 6.653, 6.499], [4.377, 1.12, 0.86], [0.398, 3.301, 9.102], [9.45, 0.474, 2.991], [5.333, 5.151, 7.441], [4.092, 5.253, 4.478], [9.574, 2.485, 6.251], [10.181, 6.689, 1.55], [1.341, 5.803, 3.106], [0.494, 2.726, 0.999], [4.428, 1.297, 4.679], [7.914, 9.302, 6.041], [5.65, 10.644, 6.987], [2.803, 4.822, 8.973], [0.892, 8.336, 3.818], [7.528, 3.761, 5.805], [7.276, 4.992, 0.365], [6.575, 7.001, 9.579], [10.684, 8.095, 6.788], [8.764, 8.797, 8.73], [1.996, 3.066, 3.969], [4.637, 9.109, 2.934], [10.134, 10.404, 5.482], [2.949, 9.505, 9.655], [9.523, 5.217, 6.82], [3.268, 3.762, 1.419], [2.491, 1.293, 8.622], [4.91, 5.921, 0.582], [1.214, 7.15, 9.368], [7.307, 9.062, 3.676], [1.786, 0.589, 0.073], [7.054, 2.028, 0.546], [5.513, 8.148, 5.638], [5.406, 2.538, 7.151], [1.517, 1.554, 6.001], [0.778, 9.022, 1.051], [7.016, 7.329, 1.456], [6.841, 10.815, 9.521], [0.692, 10.284, 8.578], [2.837, 9.853, 6.09], [8.964, 3.658, 2.005], [7.392, 6.983, 6.875], [4.554, 3.053, 9.663], [9.043, 7.187, 4.348], [0.868, 4.233, 6.096], [9.682, 1.183, 10.19], [2.11, 0.212, 2.726], [6.698, 0.005, 2.017], [9.682, 4.531, 4.33], [8.016, 3.213, 8.698], [6.725, 5.949, 4.16], [7.441, 0.837, 4.749], [9.581, 5.646, 9.56], [9.139, 9.648, 0.324], [3.286, 3.366, 6.403], [5.735, 3.105, 2.902], [9.053, 0.296, 7.806], [2.694, 7.392, 1.346], [5.342, 9.39, 0.431]], "Si": [[9.167, 3.985, 5.793], [1.995, 10.785, 9.437], [1.88, 3.116, 5.595], [6.458, 6.401, 0.228]], "Ti": [[7.341, 7.381, 5.106], [9.417, 9.359, 7.032], [0.9, 7.547, 2.182], [8.649, 10.55, 9.657], [8.636, 10.352, 4.366], [6.191, 8.999, 2.05], [4.304, 3.828, 8.05], [5.996, 0.457, 0.35]], "Y": [[0.184, 6.487, 5.158], [6.203, 8.673, 7.904], [5.493, 3.584, 0.671], [7.432, 1.75, 7.163], [1.926, 8.52, 7.63], [3.337, 6.822, 9.929], [8.365, 5.78, 2.688], [2.21, 2.875, 10.392], [3.478, 5.651, 2.519], [3.107, 9.705, 1.191], [9.274, 3.414, 10.504], [10.713, 0.29, 1.162], [5.479, 3.713, 5.061], [1.346, 10.384, 4.643], [7.736, 5.36, 8.246], [4.116, 6.593, 6.182], [0.616, 5.282, 8.181], [7.688, 1.993, 2.695], [3.537, 1.916, 2.817], [5.57, 10.159, 4.84], [3.79, 0.98, 6.804], [0.032, 1.607, 7.768], [10.079, 7.685, 10.341], [0.311, 3.874, 2.748]]}}, "run_times": ["melt and quench on the learned potential PET-MAD-S 1.6 (with VASP's single points, to correct its pressure), 6 runs (96 to 99 atoms): 4,141 to 8,368 s each on 4 vCPUs (AMD EPYC, Intel Xeon).", "r²SCAN+rVV10 relaxation in VASP, 6 runs (96 to 99 atoms): 220 to 1,738 s each on 16 vCPUs (AMD EPYC, Intel Xeon).", "r²SCAN response to a field in VASP, 4 runs (96 to 99 atoms): 1,074 to 2,203 s each on 16 vCPUs (AMD EPYC).", "r²SCAN+rVV10 force constants in VASP, 4 runs (96 to 99 atoms): 325 to 1,198 s each on 16 vCPUs (AMD EPYC).", "r²SCAN+rVV10 elastic constants in VASP, 6 runs (96 to 99 atoms): 727 to 1,375 s each on 16 vCPUs (AMD EPYC, Intel Xeon).", "HSE06 levels in VASP, 4 runs (96 to 99 atoms): 217 to 268 s each on 16 vCPUs (AMD EPYC, Intel Xeon).", "r²SCAN optical spectrum in VASP, 4 runs (96 to 99 atoms): 379 to 1,128 s each on 16 vCPUs (AMD EPYC, Intel Xeon)."]}